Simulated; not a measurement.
{"formula": "Ru2HfSi", "space_group": "Fm-3m", "property": "surface energy and band edges", "of": {"face": "(1 0 0)", "termination": "half a plane of Ru, with HfSi at 1.54 Å beneath it as cut"}, "method": {"name": "r²SCAN on a slab, with HSE06 for the band edges that are marked so", "program": "dft", "known_error": "In our tests on ten faces, ionisation energies were on average 0.4 eV off in HSE06 and 0.8 in r²SCAN, and up to 1.1 and 1.7 too low (MgO), and seven faces' affinities 0.3 and 0.4 eV off on average, and up to 0.9 and 1.2; the surface energy is untested."}, "notes": ["The band edges given are the crystal's own.", "The surface stress is rough: in our test on one face of a metal, it went from 0.8 to 1.9 N/m with the mesh and the thickness.", "The cut leaves half of one plane on each side, and a face that ends in a whole plane can have very different values.", "The cut breaks 21.2 Ru–Hf (2.66 Å), 21.2 Ru–Si (2.66 Å) and 10.6 Hf–Si (3.07 Å) bonds per nm², besides 21.2 Ru–Ru (3.07 Å) contacts, for the two new faces together.", "The slab is bare and stoichiometric. A learned potential (PET-OMat) chose its cut and starting positions, from which r²SCAN relaxed it, with its middle held. A reconstruction may have been missed.", "The values leave out spin–orbit coupling.", "The remaining notes are on the crystal's structure and ground state.", "In an intermetallic compound, boride, carbide or silicide of a transition metal, the gap in r²SCAN can be too wide as well as too narrow."], "caution": "Some of these results are doubtful; see the notes after them.", "structure": {"cell": {"a": 6.146}, "sites": [["Ru", "8c", 0.25, 0.25, 0.25], ["Hf", "4a", 0, 0, 0], ["Si", "4b", 0.5, 0.5, 0.5]], "relaxed_in": "r²SCAN", "starting_structure": "a calculated one from the Open Quantum Materials Database", "slab": {"atoms": 56, "thickness_A": 21.5, "surface_cell": {"a": 6.15, "b": 6.15, "gamma": 90.0}}}, "values": {"surface_energy_J_per_m2": 2.7, "ionisation_energy_eV": 3.24, "electron_affinity_eV": 2.91, "ionisation_energy_hse06_eV": 3.08, "electron_affinity_hse06_eV": 2.24, "work_function_eV": 3.38, "gap_at_face_eV": 0.0, "tensile_surface_stress_averaged_over_directions_N_per_m": 4.2, "outer_atoms_move_out_from_slab_middle_A": {"Ru": -0.26}}, "ground_state": {"method": "r²SCAN", "program": "dft", "energy_above_hull_meV_per_atom": 0, "magnetic_order": "none"}, "notes_on_the_results": {"notes": ["The face has states of its own at the Fermi level. Moments or a larger reconstruction could open a gap and lower the energy.", "In the slab's middle the Fermi level lies 0.1 eV under the crystal's gap. In a thick crystal, charge would pass between the face and the inside and bend the bands, so the ionisation energy and the affinity may be too low by about as much.", "The band edges in HSE06 rest on its gap for the crystal, of 0.84 eV. In our tests on eight semiconductors of Ru or Ir, HSE06's gaps were 0.3 eV wider than measured on average, and r²SCAN's were the nearer in six.", "HSE06 was run on a mesh that is coarse for a slab with no gap, so its band edges are less sure."]}, "run_times": {"this_property": ["The learned potential PET-OMat, first guess at the structure, which DFT may not use (4 atoms): 11 s on 4 vCPUs (AMD EPYC).", "The learned potential PET-OMat, screening and relaxations of candidate slabs, 3 runs (at most 128 atoms): from 23 s (1 face) to 87 s (8 faces) on 16 vCPUs (AMD EPYC), summing to 2.6 min.", "r²SCAN relaxation in a fixed cell, 12 runs (cell with vacuum): from 23 s (28 atoms, 54 k-points, 4 steps) to 2.3 min (48 atoms, 45 k-points, 5 steps) on 16 vCPUs (AMD EPYC), summing to 9.2 min.", "r²SCAN single point, 13 runs: from 19 s (40 atoms, 16 k-points, cell with vacuum) to 3.9 min (48 atoms, 104 k-points, cell with vacuum) on 16 vCPUs, summing to 16 min.", "r²SCAN single point, 9 runs: from 8 s (4 atoms, 490 k-points) to 90 s (8 atoms, 1,782 k-points) on 4 vCPUs, summing to 7.1 min.", "HSE06 single point (4 atoms, 6×6×6 k-mesh): 7 s on 16 vCPUs (AMD EPYC).", "r²SCAN single point with band energies, 2 runs (4 atoms, bands at 1 k-point): 4 s (6×6×6 k-mesh) and 4 s (7×7×7 k-mesh) on 4 vCPUs (AMD EPYC).", "r²SCAN single point with band energies (56 atoms, 81 k-points, bands at 16 k-points, cell with vacuum): 1.9 min on 16 vCPUs (AMD EPYC).", "HSE06 single point, 4 runs (cell with vacuum): from 1.7 min (32 atoms, 15 k-points) to 4.2 min (40 atoms, 16 k-points) on 16 vCPUs, summing to 9.8 min.", "Together these used 11 vCPU-hours.", "These runs were for 5 cuts of its faces together."]}}